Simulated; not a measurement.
{"formula": "Zn2GaCr3Se8", "space_group": "R-3m", "property": "lattice thermal conductivity", "of": {"temperature_K": 600}, "method": {"name": "the phonons' Boltzmann equation with three-phonon, four-phonon and isotope scattering but none by spins, and wave-like tunnelling between branches, on forces from r²SCAN", "program": "The DFT code, phono3py 4.13 and FourPhonon 1.3, with our own scripts for the force constants", "known_error": "In our test of r²SCAN near 300 K on 44 crystals that are bonded in three dimensions, it lay typically 13% above single crystals' measured values and 50% above polycrystals', and one in ten was off by a factor of 2. None of those was a metal or a magnet, or held hydrogen."}, "notes": ["The crystal is taken as perfectly ordered, and any mixing of its elements on one kind of site, as in a solid solution, would usually lower the conductivity, and greatly if their masses differ widely.", "The conductivity is a mean over directions, for the perfect lattice as it is at 0 K, whether or not that survives to this temperature.", "The force constants were fitted to the forces in 46 randomly displaced supercells, with Born charges found by perturbation theory with PBEsol+U, on the crystal as relaxed in that, with a U of 2.8 eV on Cr.", "The forces are those of the antiferromagnetic state that was calculated, at 0 K. Heat that the spins carry is left out, and so is their scattering of phonons. That scattering would lower the lattice's part, above all where the spins are disordered. In our test at 300 K, MnF₂, MnO and MnTe, and NiO and Fe₂O₃ with a U, came out at 0.7 to 1.4 times their measured conductivities, but Cr₂O₃ at 3.4 times.", "The strongest bonds set the cubic forces' share, which says little of a loosely held atom.", "The carriers' medians are weighted by the heat that each mode carries, and that of the free path needn't be the product of the other two. These medians follow whichever modes still carry the heat, so more scattering can raise them.", "Branches are counted from the lowest at each wavevector.", "The phonons' mesh has 729 wavevectors, and a listed mode's share of the heat is that of all its equivalent wavevectors together. The modes nearest Γ also stand for the longer waves that the mesh misses, so their shares, and those of the lowest frequencies, depend on the mesh.", "Tunnelling between branches is in the conductivity, and is left out of the shares of the heat and of the medians.", "An element's sites are numbered in the order in which the structure lists them.", "The heat capacity and the diffusivity too are the vibrations' alone.", "Wavevectors q are in the reciprocal axes of the conventional cell.", "The remaining notes are on the crystal's structure and ground state.", "r²SCAN can choose the wrong magnetic order, or give one to a crystal that really has none."], "caution": "The crystal's structure or ground state is in some doubt; see the notes after the results.", "values": {"conductivity_W_per_m_K": 3.8, "conductivity_by_axis_W_per_m_K": {"a": 3.9, "b": 3.9, "c": 3.6}, "isotopically_pure_conductivity_W_per_m_K": 3.8, "conductivity_in_100_nm_grains_W_per_m_K": 2.3, "conductivity_by_axis_within_one_100_nm_grain_W_per_m_K": {"a": 2.3, "b": 2.3, "c": 2.2}, "frequency_below_which_heat_is_carried_in_100_nm_grains_cm-1": {"50%": 54, "90%": 137}, "percent_of_heat_by_the_lowest_three_branches_in_100_nm_grains": 71, "lattice_thermal_diffusivity_mm2_per_s": 2.0, "isochoric_heat_capacity_MJ_per_m3_K": 1.93, "heat_carriers": {"median_free_path_nm": 56, "median_speed_km_per_s": 2.6, "median_lifetime_ps": 18, "percent_of_heat_capacity_that_carries_half_the_heat": 0.48}, "frequency_below_which_heat_is_carried_cm-1": {"50%": 41, "90%": 114}, "percent_of_heat_by_frequency_cm-1": {"0 to 20": 13, "20 to 40": 34, "40 to 60": 26, "60 to 80": 11, "80 to 100": 4, "100 to 120": 4, "120 to 140": 3, "140 to 160": 2, "over 160": 4}, "percent_of_heat_by_branch": {"1": 21, "2": 35, "3": 27, "4": 2, "5": 2, "6": 1, "7 to 42": 14}, "modes_that_carry_the_most_heat": [{"branch": 3, "at": "q = (1/9, 0, 0)", "equivalent_wavevectors": 6, "frequency_cm-1": 28, "speed_km_per_s": 4.8, "lifetime_ps": 61, "percent_of_heat": 7.9}, {"branch": 2, "at": "q = (1/9, 0, 0)", "equivalent_wavevectors": 6, "frequency_cm-1": 15, "speed_km_per_s": 2.7, "lifetime_ps": 180, "percent_of_heat": 7.3}, {"branch": 2, "at": "q = (1/9, 0, 1/3)", "equivalent_wavevectors": 6, "frequency_cm-1": 24, "speed_km_per_s": 2.8, "lifetime_ps": 86, "percent_of_heat": 3.6}, {"branch": 1, "at": "q = (0, 1/9, 1/3)", "equivalent_wavevectors": 6, "frequency_cm-1": 23, "speed_km_per_s": 2.8, "lifetime_ps": 76, "percent_of_heat": 3.1}, {"branch": 3, "at": "q = (0, 0, 1/3)", "equivalent_wavevectors": 2, "frequency_cm-1": 31, "speed_km_per_s": 5.0, "lifetime_ps": 49, "percent_of_heat": 2.8}, {"branch": 2, "at": "q = (0, 1/9, 1/3)", "equivalent_wavevectors": 6, "frequency_cm-1": 24, "speed_km_per_s": 2.7, "lifetime_ps": 69, "percent_of_heat": 2.7}, {"branch": 1, "at": "q = (1/9, 0, 0)", "equivalent_wavevectors": 6, "frequency_cm-1": 14, "speed_km_per_s": 2.5, "lifetime_ps": 71, "percent_of_heat": 2.5}, {"branch": 3, "at": "q = (1/9, 0, 1/3)", "equivalent_wavevectors": 6, "frequency_cm-1": 40, "speed_km_per_s": 4.7, "lifetime_ps": 21, "percent_of_heat": 2.4}], "heat_capacity_weighted_anharmonic_linewidth_percent_of_frequency": 2.5, "cubic_forces_at_classical_thermal_displacements_percent_of_harmonic": 24, "four_phonon_percent_of_heat_carrying_phonons_scattering": 10, "tunnelling_percent_of_conductivity": 7}, "structure": {"cell": {"a": 7.477, "c": 18.322}, "sites": [["Zn", "6c", 0, 0, 0.376], ["Ga", "3a", 0, 0, 0], ["Cr", "9d", 0.5, 0, 0.5], ["Se", "6c", 0, 0, 0.2411], ["Se", "18h", 0.1551, 0.8449, 0.0879]], "relaxed_in": "r²SCAN", "starting_structure": "a calculated one from the Materials Project"}, "ground_state": {"method": "r²SCAN", "program": "dft", "energy_above_hull_meV_per_atom": 34, "magnetic_order": "antiferromagnetic"}, "notes_on_the_results": {"notes": ["The conductivity would be 11% higher without four-phonon scattering, and unchanged in the relaxation-time approximation.", "Our own correction for the longest sound waves, which phono3py's mesh samples poorly, gives 14% of the conductivity.", "The grains' walls are taken to scatter every phonon. The conductivity in grains includes 0.25 W/(m K) of tunnelling, which was calculated again with the walls' scattering added to the modes' widths. The values by axis within one grain include tunnelling.", "Tunnelling isn't calculated again for the mean values without four-phonon scattering and with one isotope of each element, but is held at 0.25 W/(m K).", "By the fitted force constants, the lowest optical mode at Γ is 78 cm⁻¹, with 46% of its kinetic energy on Se (26% on Se2 and 20% on Se1), 39% on Ga and 12% on Cr; and the lowest mode of the waves that double the cell, at q = (0, 0, 3/2), is 51 cm⁻¹, moving the atoms mostly perpendicular to c, with 68% of its kinetic energy on Se (47% on Se2 and 21% on Se1) and 23% on Cr. A mode can be low because its atoms are heavy, so these shares needn't show which atom is held most loosely.", "A separate calculation of its harmonic spectrum, by frozen waves, found no imaginary mode at its own wavevectors.", "The remaining notes are on the crystal's structure and ground state.", "Without a U, the gap in r²SCAN of a compound with moments on an open d shell can be several times too narrow."]}, "run_times": {"this_property": ["Drawing of randomly displaced supercells: 2 s on 4 vCPUs (AMD EPYC).", "r²SCAN single point, 50 runs (spin-polarised): from 57 s (84 atoms, 2×2×2 k-mesh) to 3.2 min (140 atoms, 2×2×2 k-mesh) on 16 vCPUs, summing to 96 min.", "PBEsol+U single point, 6 runs (28 atoms, 25 k-points, spin-polarised): 20 to 45 s each on 4 vCPUs (AMD EPYC), summing to 2.9 min.", "PBEsol+U single point, 2 runs (28 atoms, spin-polarised): 15 s (64 k-points) and 18 s (128 k-points) on 16 vCPUs (AMD EPYC).", "PBEsol+U search for the lowest filling of the orbitals (28 atoms, 4 k-points, spin-polarised, light settings): 10 s on 4 vCPUs (AMD EPYC).", "PBEsol+U relaxation (28 atoms, 32 k-points, spin-polarised, 5 steps): 14 s on 16 vCPUs (AMD EPYC).", "PBEsol+U single point with band energies, 2 runs (28 atoms, 64 k-points, spin-polarised): 17 s (bands at 3 k-points) and 31 s (bands at 39 k-points) on 16 vCPUs (AMD EPYC).", "PBEsol+U DFPT permittivity and Born charges with their ground state (28 atoms, 64 k-points, further k-points of its own for the field's response, spin-polarised): 9.1 min on 16 vCPUs (AMD EPYC).", "phono3py and FourPhonon, phonon Boltzmann transport with three-phonon scattering and randomly sampled four-phonon processes, after a fit of force constants to given forces (14 atoms, 729 three-phonon q-points): 5.7 min on 16 vCPUs (AMD EPYC).", "Together these used 30 vCPU-hours."]}}